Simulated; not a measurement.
{"formula": "Mg3IrO6", "space_group": "R-3", "property": "a calculation that gave no result", "of": {"calculation": "magnetocrystalline anisotropy", "settings": {"functional": "r2SCAN", "self-consistent": false}}, "method": {"name": "magnetocrystalline anisotropy, for the crystal as relaxed in r²SCAN", "program": "dft"}, "notes": ["The remaining notes are on the crystal's structure and ground state.", "With spin–orbit coupling a gap in r²SCAN is usually too narrow, so it needn't be nearer the real one than the gap without.", "The magnetic orders were compared without spin–orbit coupling, which is strong on Ir, and can change which is lowest.", "r²SCAN can choose the wrong magnetic order, or give one to a crystal that really has none."], "caution": "The crystal's structure or ground state is in some doubt; see the notes after the results.", "structure": {"cell": {"a": 8.58, "c": 10.181}, "sites": [["Mg", "18f", 0.0423, 0.2677, 0.2072], ["Ir", "3a", 0, 0, 0], ["Ir", "3b", 0, 0, 0.5], ["O", "18f", 0.024, 0.1868, 0.8837], ["O", "18f", 0.0241, 0.2005, 0.3991]], "relaxed_in": "r²SCAN", "starting_structure": "a calculated one from the Alexandria database"}, "ground_state": {"method": "r²SCAN", "program": "dft", "energy_above_hull_meV_per_atom": 27, "magnetic_order": "ferrimagnetic"}, "notes_on_the_results": {"notes": ["The anisotropy is not settled, since the spins' response to spin–orbit coupling could not be solved in second variation. Self-consistent runs, which don't need that response, weren't made.", "The remaining notes are on the crystal's structure and ground state.", "Its opposed Ir moments are equal, as in an antiferromagnet, and it counts as ferrimagnetic only because no symmetry relates their sites.", "Without a U, the gap in r²SCAN of a compound with moments on an open d shell can be several times too narrow."]}, "run_times": {"this_calculation": ["r²SCAN single point with force-theorem magnetic anisotropy, stopped by an error (20 atoms, 81 k-points, spin-polarised): 30 s on 16 vCPUs (AMD EPYC).", "r²SCAN single point (20 atoms, 81 k-points, spin-polarised): 47 s on 4 vCPUs (AMD EPYC).", "pymatgen, Ewald sums of magnetic dipoles: 1 s on 4 vCPUs (Intel Xeon).", "Together these used 11 vCPU-minutes."]}}